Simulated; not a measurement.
{"formula": "Nb6PtSn", "space_group": "Pm-3", "property": "a calculation that gave no result", "of": {"calculation": "magnetocrystalline anisotropy", "settings": {"functional": "r2SCAN", "self-consistent": false}}, "method": {"name": "magnetocrystalline anisotropy, for the crystal as relaxed in r²SCAN", "program": "dft"}, "caution": "The crystal's structure or ground state is in some doubt; see the notes after the results.", "structure": {"cell": {"a": 5.235}, "sites": [["Nb", "6f", 0.2436, 0, 0.5], ["Pt", "1a", 0, 0, 0], ["Sn", "1b", 0.5, 0.5, 0.5]], "relaxed_in": "r²SCAN", "starting_structure": "a calculated one from the Open Quantum Materials Database"}, "ground_state": {"method": "r²SCAN", "program": "dft", "energy_above_hull_meV_per_atom": 41, "magnetic_order": "ferromagnetic", "kind_of_order_is_decided_in_this_method": false}, "notes_on_the_results": {"notes": ["No orbital moments are given, since the spins' response to spin–orbit coupling could not be solved. By its cubic symmetry the crystal has no anisotropy of second order.", "The remaining notes are on the crystal's structure and ground state.", "The magnetic order is undecided, since the lowest states are too close to rank with confidence. DFT often gives a metal weak moments that the real one lacks, so this one's may not be real."]}, "run_times": {"this_calculation": ["r²SCAN single point with force-theorem magnetic anisotropy, stopped by an error (8 atoms, 250 k-points, spin-polarised): 16 s on 16 vCPUs (AMD EPYC)."]}}